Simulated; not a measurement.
{"formula": "SrAgBi", "space_group": "P6_3/mmc", "property": "surface energy and work function", "of": {"face": "(1 0 -1 0)", "termination": "half a plane of Sr, with AgBi at 1.41 Å beneath it as cut"}, "method": {"name": "r²SCAN+rVV10 on a slab", "program": "dft", "known_error": "In our r²SCAN tests, work functions were 0.2 eV too low on average and up to 0.7 (37 faces of 16 crystals), and five elements' mean surface energies within 21% of measurement; compounds' are untested."}, "notes": ["The surface stress is rough: in our test on one face of a metal, it went from 0.8 to 1.9 N/m with the mesh and the thickness.", "The cut leaves half of one plane on each side, and a face that ends in a whole plane can have very different values.", "The cut breaks 14.3 Sr–Ag (3.54 Å), 14.3 Sr–Bi (3.54 Å) and 4.8 Ag–Bi (2.82 Å) bonds per nm², for the two new faces together.", "The slab is bare and stoichiometric. A learned potential (PET-OMat) chose its cut and starting positions, from which r²SCAN+rVV10 relaxed it, with its middle held. A reconstruction may have been missed, and no other thickness was tried.", "The values leave out spin–orbit coupling."], "caution": "The crystal's structure or ground state is in some doubt; see the notes after the results.", "values": {"surface_energy_J_per_m2": 0.98, "work_function_eV": 2.24, "tensile_surface_stress_averaged_over_directions_N_per_m": 0.1, "outer_atoms_move_out_from_slab_middle_A": {"Sr": -0.35}}, "structure": {"cell": {"a": 4.879, "c": 8.596}, "sites": [["Sr", "2a", 0, 0, 0], ["Ag", "2c", "1/3", "2/3", 0.25], ["Bi", "2d", "1/3", "2/3", 0.75]], "relaxed_in": "r²SCAN+rVV10", "starting_structure": "a measured one from the Crystallography Open Database", "slab": {"atoms": 24, "thickness_A": 16.9, "surface_cell": {"a": 4.88, "b": 8.6, "gamma": 90.0}}}, "ground_state": {"method": "r²SCAN+rVV10", "program": "dft", "energy_above_hull_meV_per_atom": 0, "magnetic_order": "none"}, "notes_on_the_results": {"notes": ["Another cut of this face gives 0.84 J/m².", "The remaining notes are on the crystal's structure and ground state.", "The ground state's bands, in r²SCAN+rVV10, touch or overlap only slightly, and that functional can close a real gap."]}, "run_times": {"this_property": ["The learned potential PET-OMat, first guess at the structure, which DFT may not use (6 atoms): 7 s on 4 vCPUs (Intel Xeon).", "The learned potential PET-OMat, screening and relaxations of candidate slabs, 3 runs (at most 112 atoms): from 34 s (1 face) to 5.0 min (13 faces) on 16 vCPUs (AMD EPYC), summing to 6.9 min.", "r²SCAN+rVV10 relaxation in a fixed cell, 4 runs (cell with vacuum): from 38 s (30 atoms, 24 k-points, 5 steps) to 79 s (24 atoms, 40 k-points, 5 steps) on 16 vCPUs (AMD EPYC), summing to 3.3 min.", "r²SCAN+rVV10 single point, 3 runs: from 51 s (6 atoms, 1,344 k-points) to 4.7 min (30 atoms, 60 k-points, cell with vacuum) on 4 vCPUs, summing to 8.4 min.", "r²SCAN+rVV10 single point, 4 runs: from 20 s (12 atoms, 672 k-points) to 82 s (24 atoms, 84 k-points, cell with vacuum) on 16 vCPUs (AMD EPYC), summing to 3.4 min.", "Together these used 4.2 vCPU-hours.", "These runs were for 4 cuts of its faces together."]}}